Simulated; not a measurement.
{"formula": "C9H14CdKN3O10", "space_group": "P-1", "property": "electric field gradients and quadrupole couplings", "method": {"name": "r²SCAN+rVV10", "program": "dft", "known_error": "In our tests on 74 crystals, 83 quadrupole couplings of various elements lay typically 10% from the measured ones, and within 25% four times in five, though small ones can be far off."}, "notes": ["The gradients are for atoms at rest. Vzz is the tensor's principal value of largest size. A coupling is the size of eQVzz/h, for the isotope's tabulated quadrupole moment Q (Stone, IAEA, INDC(NDS)-0833, 2021). A site's number counts its element's sites in the structure's order.", "Our tests had no ²H, and no ¹⁴N in a molecule. Where water or a CH₃, NH₃ or NH₄ group turns, a measured coupling is an average, and can be far smaller.", "The remaining notes are on the crystal's structure and ground state.", "The gap in r²SCAN+rVV10 is typically 20 to 30% too narrow, by our tests."], "caution": "Some of these results are doubtful; see the notes after them.", "structure": {"cell": {"a": 8.34, "b": 9.386, "c": 9.819, "alpha": 95.63, "beta": 91, "gamma": 110.44}, "sites": [["K", "2i", 0.0447, 0.2932, 0.1628], ["Cd", "2i", 0.493, 0.6716, 0.7404], ["C", "2i", -0.0097, 0.8135, 0.4094], ["C", "2i", 0.0006, 0.6626, 0.3458], ["C", "2i", 0.176, 0.455, 0.6913], ["C", "2i", 0.2265, 0.942, 0.5779], ["C", "2i", 0.2328, 0.0394, 0.3566], ["C", "2i", 0.344, 0.1792, 0.8431], ["C", "2i", 0.4072, 0.2271, 0.9911], ["C", "2i", 0.4394, 0.0922, 0.7592], ["C", "2i", 0.4609, 0.1653, 0.5229], ["O", "2i", 0.1567, 0.8504, 0.6574], ["O", "2i", 0.1582, 0.0343, 0.2451], ["O", "2i", 0.1954, 0.5665, 0.7799], ["O", "2i", 0.2004, 0.8436, 0.0298], ["O", "2i", 0.2534, 0.5764, 0.1094], ["O", "2i", 0.3037, 0.4389, 0.6308], ["O", "2i", 0.3032, 0.429, 0.3549], ["O", "2i", 0.3689, 0.3346, 0.0544], ["O", "2i", 0.4001, 0.7335, 0.4428], ["O", "2i", 0.5093, 0.8396, 0.9491], ["N", "2i", 0.1577, 0.9323, 0.4467], ["N", "2i", 0.3756, 0.064, 0.6149], ["N", "2i", 0.387, 0.147, 0.3954], ["H", "2i", 0.0741, 0.1409, 0.6627], ["H", "2i", 0.0798, 0.2042, 0.4977], ["H", "2i", 0.0754, 0.6768, 0.2549], ["H", "2i", 0.0658, 0.6168, 0.4186], ["H", "2i", 0.229, 0.6545, 0.0637], ["H", "2i", 0.1932, 0.9171, 0.1046], ["H", "2i", 0.3049, 0.524, 1.0438], ["H", "2i", 0.2081, 0.1076, 0.8436], ["H", "2i", 0.3205, 0.8774, 0.0073], ["H", "2i", 0.3063, 0.4261, 0.4548], ["H", "2i", 0.3348, 0.5377, 0.3457], ["H", "2i", 0.3508, 0.2818, 0.7963], ["H", "2i", 0.4228, -0.0172, 0.7961], ["H", "2i", 0.425, 0.8392, 0.2387]], "relaxed_in": "r²SCAN+rVV10", "starting_structure": "a measured one from the Crystallography Open Database"}, "values": {"sites": {"K": {"Vzz_1e21_V_per_m2": -2.38, "asymmetry": 0.71, "isotope": "39K", "quadrupole_coupling_size_MHz": 3.47, "highest_NQR_line_MHz": 1.88}, "Cd": {"Vzz_1e21_V_per_m2": -6.16, "asymmetry": 0.86}, "C1": {"Vzz_1e21_V_per_m2": 3.69, "asymmetry": 0.38}, "C2": {"Vzz_1e21_V_per_m2": 0.92, "asymmetry": 0.85}, "C3": {"Vzz_1e21_V_per_m2": 4.07, "asymmetry": 0.37}, "C4": {"Vzz_1e21_V_per_m2": 2.23, "asymmetry": 0.72}, "C5": {"Vzz_1e21_V_per_m2": 2.57, "asymmetry": 0.74}, "C6": {"Vzz_1e21_V_per_m2": -0.73, "asymmetry": 0.96}, "C7": {"Vzz_1e21_V_per_m2": 4.1, "asymmetry": 0.36}, "C8": {"Vzz_1e21_V_per_m2": 3.97, "asymmetry": 0.45}, "C9": {"Vzz_1e21_V_per_m2": 2.54, "asymmetry": 0.79}, "O1": {"Vzz_1e21_V_per_m2": -13.9, "asymmetry": 0.4, "isotope": "17O", "quadrupole_coupling_size_MHz": 8.63, "highest_NQR_line_MHz": 2.52}, "O2": {"Vzz_1e21_V_per_m2": -14.0, "asymmetry": 0.54, "isotope": "17O", "quadrupole_coupling_size_MHz": 8.69, "highest_NQR_line_MHz": 2.48}, "O3": {"Vzz_1e21_V_per_m2": -10.8, "asymmetry": 0.64, "isotope": "17O", "quadrupole_coupling_size_MHz": 6.69, "highest_NQR_line_MHz": 1.88}, "O4": {"Vzz_1e21_V_per_m2": -13.0, "asymmetry": 0.88, "isotope": "17O", "quadrupole_coupling_size_MHz": 8.07, "highest_NQR_line_MHz": 2.18}, "O5": {"Vzz_1e21_V_per_m2": -14.4, "asymmetry": 0.85, "isotope": "17O", "quadrupole_coupling_size_MHz": 8.9, "highest_NQR_line_MHz": 2.41}, "O6": {"Vzz_1e21_V_per_m2": -10.2, "asymmetry": 0.88, "isotope": "17O", "quadrupole_coupling_size_MHz": 6.33, "highest_NQR_line_MHz": 1.71}, "O7": {"Vzz_1e21_V_per_m2": -12.3, "asymmetry": 0.86, "isotope": "17O", "quadrupole_coupling_size_MHz": 7.59, "highest_NQR_line_MHz": 2.05}, "O8": {"Vzz_1e21_V_per_m2": -9.95, "asymmetry": 0.93, "isotope": "17O", "quadrupole_coupling_size_MHz": 6.16, "highest_NQR_line_MHz": 1.65}, "O9": {"Vzz_1e21_V_per_m2": -14.0, "asymmetry": 0.46, "isotope": "17O", "quadrupole_coupling_size_MHz": 8.65, "highest_NQR_line_MHz": 2.5}, "O10": {"Vzz_1e21_V_per_m2": -10.9, "asymmetry": 0.7, "isotope": "17O", "quadrupole_coupling_size_MHz": 6.77, "highest_NQR_line_MHz": 1.88}, "N1": {"Vzz_1e21_V_per_m2": -8.04, "asymmetry": 0.04, "Vzz_axis": "at 88° to its shortest bond (to C)", "isotope": "14N", "quadrupole_coupling_size_MHz": 3.97, "highest_NQR_line_MHz": 3.02}, "N2": {"Vzz_1e21_V_per_m2": -7.89, "asymmetry": 0.06, "Vzz_axis": "at 88° to its shortest bond (to C)", "isotope": "14N", "quadrupole_coupling_size_MHz": 3.9, "highest_NQR_line_MHz": 2.99}, "N3": {"Vzz_1e21_V_per_m2": 5.63, "asymmetry": 0.1, "Vzz_axis": "at 29° to its shortest bond (to C)", "isotope": "14N", "quadrupole_coupling_size_MHz": 2.78, "highest_NQR_line_MHz": 2.15}, "H1": {"Vzz_1e21_V_per_m2": 2.77, "asymmetry": 0.07, "isotope": "2H", "quadrupole_coupling_size_MHz": 0.191, "highest_NQR_line_MHz": 0.147}, "H2": {"Vzz_1e21_V_per_m2": 2.75, "asymmetry": 0.07, "isotope": "2H", "quadrupole_coupling_size_MHz": 0.19, "highest_NQR_line_MHz": 0.146}, "H3": {"Vzz_1e21_V_per_m2": 2.74, "asymmetry": 0.04, "isotope": "2H", "quadrupole_coupling_size_MHz": 0.189, "highest_NQR_line_MHz": 0.144}, "H4": {"Vzz_1e21_V_per_m2": 2.71, "asymmetry": 0.03, "isotope": "2H", "quadrupole_coupling_size_MHz": 0.187, "highest_NQR_line_MHz": 0.142}, "H5": {"Vzz_1e21_V_per_m2": 3.82, "asymmetry": 0.11, "isotope": "2H", "quadrupole_coupling_size_MHz": 0.264, "highest_NQR_line_MHz": 0.205}, "H6": {"Vzz_1e21_V_per_m2": 3.68, "asymmetry": 0.1, "isotope": "2H", "quadrupole_coupling_size_MHz": 0.254, "highest_NQR_line_MHz": 0.197}, "H7": {"Vzz_1e21_V_per_m2": 4.12, "asymmetry": 0.1, "isotope": "2H", "quadrupole_coupling_size_MHz": 0.285, "highest_NQR_line_MHz": 0.22}, "H8": {"Vzz_1e21_V_per_m2": 2.67, "asymmetry": 0.04, "isotope": "2H", "quadrupole_coupling_size_MHz": 0.184, "highest_NQR_line_MHz": 0.14}, "H9": {"Vzz_1e21_V_per_m2": 3.63, "asymmetry": 0.1, "isotope": "2H", "quadrupole_coupling_size_MHz": 0.251, "highest_NQR_line_MHz": 0.194}, "H10": {"Vzz_1e21_V_per_m2": 3.27, "asymmetry": 0.11, "isotope": "2H", "quadrupole_coupling_size_MHz": 0.226, "highest_NQR_line_MHz": 0.176}, "H11": {"Vzz_1e21_V_per_m2": 3.76, "asymmetry": 0.08, "isotope": "2H", "quadrupole_coupling_size_MHz": 0.26, "highest_NQR_line_MHz": 0.2}, "H12": {"Vzz_1e21_V_per_m2": 2.7, "asymmetry": 0.04, "isotope": "2H", "quadrupole_coupling_size_MHz": 0.186, "highest_NQR_line_MHz": 0.142}, "H13": {"Vzz_1e21_V_per_m2": 2.73, "asymmetry": 0.07, "isotope": "2H", "quadrupole_coupling_size_MHz": 0.189, "highest_NQR_line_MHz": 0.145}, "H14": {"Vzz_1e21_V_per_m2": 2.7, "asymmetry": 0.07, "isotope": "2H", "quadrupole_coupling_size_MHz": 0.187, "highest_NQR_line_MHz": 0.143}}}, "ground_state": {"method": "r²SCAN+rVV10", "program": "dft", "energy_above_hull_meV_per_atom": 97, "magnetic_order": "none"}, "notes_on_the_results": {"notes": ["By Löwdin's projections, N1's p orbital along the axis of Vzz holds 1.57 electrons, and the two across it 1.19 each on average; N2's p orbital along the axis of Vzz holds 1.56 electrons, and the two across it 1.19 each on average; N3's p orbital along the axis of Vzz holds 1.13 electrons, and the two across it 1.51 each on average. These counts move charge from anions to cations, so they compare only between sites with like neighbours, and to about 0.03 electron. In our tests such counts followed large changes of a gradient, but not always those of about 10%.", "Where the asymmetry is near 1, Vzz's sign and axis say little.", "The remaining notes are on the crystal's structure and ground state.", "The crystal's relaxation moved far from the starting structure.", "Its volume ends 6% smaller than in the measured structure from which it began."]}, "run_times": {"this_property": ["r²SCAN+rVV10 single point with electric field gradients (76 atoms, 60 k-points): 37 s on 16 vCPUs (AMD EPYC).", "r²SCAN+rVV10 single point (76 atoms, 60 k-points): 63 s on 16 vCPUs (AMD EPYC).", "Together these used 27 vCPU-minutes."]}}